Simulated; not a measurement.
{"formula": "HgF2", "space_group": "Fm-3m", "property": "surface energy and band edges", "of": {"face": "(1 1 0)", "termination": "half a plane of HgF2, with HgF2 at 1.96 Å beneath it as cut"}, "method": {"name": "r²SCAN on a slab, with HSE06 for the band edges that are marked so", "program": "dft", "known_error": "In our tests on ten faces, ionisation energies were on average 0.4 eV off in HSE06 and 0.8 in r²SCAN, and up to 1.1 and 1.7 too low (MgO), and seven faces' affinities 0.3 and 0.4 eV off on average, and up to 0.9 and 1.2; the surface energy is untested."}, "notes": ["The cut leaves half of one plane on each side, and a face that ends in a whole plane can have very different values.", "The cut breaks 18.4 Hg–F (2.40 Å) bonds per nm², for the two new faces together.", "The slab is bare and stoichiometric. A learned potential (PET-OMat) chose its cut and starting positions, from which r²SCAN relaxed it, with its middle held. A reconstruction may have been missed.", "The remaining notes are on the crystal's structure and ground state.", "The gap of a halide in r²SCAN is typically 25 to 35% too narrow, by our tests.", "With spin–orbit coupling a gap in r²SCAN is usually too narrow, so it needn't be nearer the real one than the gap without."], "values": {"surface_energy_J_per_m2": 0.41, "ionisation_energy_eV": 7.8, "electron_affinity_eV": 6.31, "ionisation_energy_hse06_eV": 8.74, "electron_affinity_hse06_eV": 5.85, "gap_at_face_eV": 1.5, "tensile_surface_stress_averaged_over_directions_N_per_m": 1.1, "outer_atoms_move_out_from_slab_middle_A": {"F": 0.26, "Hg": 0.17}}, "structure": {"cell": {"a": 5.547}, "sites": [["Hg", "4a", 0, 0, 0], ["F", "8c", 0.25, 0.25, 0.25]], "relaxed_in": "r²SCAN", "starting_structure": "a measured one from the Crystallography Open Database", "slab": {"atoms": 66, "thickness_A": 21.6, "surface_cell": {"a": 3.92, "b": 11.09, "gamma": 90.0}}}, "ground_state": {"method": "r²SCAN", "program": "dft", "energy_above_hull_meV_per_atom": 0, "magnetic_order": "none"}, "notes_on_the_results": {"notes": ["The values leave out spin–orbit coupling, which takes the crystal's gap from 1.50 to 1.07 eV, and can move both band edges.", "Another cut of this face gives 0.52 J/m²."]}, "run_times": {"this_property": ["The learned potential PET-OMat, first guess at the structure, which DFT may not use (3 atoms): 10 s on 4 vCPUs (AMD EPYC).", "The learned potential PET-OMat, screening and relaxations of candidate slabs, 3 runs (at most 128 atoms): from 66 s (1 face) to 2.0 min (7 faces) on 16 vCPUs (AMD EPYC), summing to 4.4 min.", "r²SCAN relaxation in a fixed cell, 3 runs (cell with vacuum): from 44 s (30 atoms, 10 k-points, 6 steps) to 71 s (30 atoms, 15 k-points, 5 steps) on 4 vCPUs, summing to 2.9 min.", "r²SCAN relaxation in a fixed cell, 5 runs (cell with vacuum): from 10 s (24 atoms, 15 k-points, 4 steps) to 53 s (66 atoms, 10 k-points, 5 steps) on 16 vCPUs (AMD EPYC), summing to 1.9 min.", "r²SCAN single point, 13 runs: from 5 s (6 atoms, 144 k-points) to 55 s (48 atoms, 12 k-points, cell with vacuum) on 4 vCPUs, summing to 4.8 min.", "r²SCAN single point, 3 runs (cell with vacuum): from 12 s (42 atoms, 18 k-points) to 36 s (66 atoms, 12 k-points) on 16 vCPUs (AMD EPYC), summing to 72 s.", "r²SCAN single point with band energies, 4 runs (cell with vacuum): from 30 s (33 atoms, 24 k-points, bands at 33 k-points) to 80 s (66 atoms, 12 k-points, bands at 21 k-points) on 16 vCPUs (AMD EPYC), summing to 3.1 min.", "r²SCAN single point with band energies, 2 runs (3 atoms, bands at 1 k-point): 3 s (7×7×7 k-mesh) and 4 s (6×6×6 k-mesh) on 4 vCPUs (AMD EPYC).", "HSE06 single point with band energies (3 atoms, 7×7×7 k-mesh, bands at 3 k-points): 7 s on 16 vCPUs (AMD EPYC).", "HSE06 single point, 4 runs (cell with vacuum): from 16 s (24 atoms, 12 k-points) to 2.2 min (48 atoms, 8 k-points) on 16 vCPUs (AMD EPYC), summing to 4.2 min.", "Together these used 4.5 vCPU-hours.", "These runs were for 4 cuts of its faces together."]}}